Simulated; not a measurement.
{"formula": "MoIrGa", "space_group": "I4mm", "property": "relaxed structure and formation energy", "method": {"name": "r²SCAN", "program": "our DFT code", "known_error": "On alloys and other crystals with few anions or none in our tests, it missed measured formation enthalpies by 0.05 eV per atom and volumes by 1.5% on average. Its competing phases and elements may have used any of our builds. Put on one zero, their energies agreed within 0.13 meV per atom in nine of ten, but about one magnetic run in fifty ended in another state."}, "notes": ["A learned potential took the relaxation's first steps, and DFT finished it. No distortion of lower symmetry was looked for, except any that an order of spins or orbitals brings, so the crystal may be unstable against one.", "The values with spin–orbit coupling rest on a further run, with no atom moved. All the others leave it out. In our tests on six compounds, our DFT code and VASP differed by 0.01 eV per atom on average in the coupling's effect on the formation energy.", "The hull is built from a list of measured and predicted phases of these elements, in the same method. Most of those were relaxed by a learned potential and then loosely by DFT, which in a few left the potential's cell as it was.", "In our tests the cohesive energies of 22 transition metals missed by 0.4 eV per atom on average, and a compound carries its elements' errors in proportion.", "The states at the Fermi level are averaged over about 0.1 eV.", "The formation energy is relative to bcc Mo, fcc Ir and α-Ga.", "Our list of phases has no other structure of this formula, so none was compared."], "structure": {"cell": {"a": 2.844, "c": 10.765}, "sites": [["Mo", "2a", 0, 0, 0], ["Ir", "2a", 0, 0, 0.3333], ["Ga", "2a", 0, 0, 0.6733]], "relaxed_in": "r²SCAN", "before_relaxation": {"source": "a calculated one from the Alexandria database", "space_group": "I4mm", "cell": {"a": 2.857, "c": 10.956}, "sites": [["Mo", "2a", 0, 0, 0], ["Ir", "2a", 0, 0, 0.335], ["Ga", "2a", 0, 0, 0.6732]]}}, "values": {"formation_energy_eV_per_atom": -0.3, "energy_above_hull_meV_per_atom": 85, "cohesive_energy_eV_per_atom": 5.5, "band_gap_eV": 0.0, "states_at_fermi_level_per_eV_per_atom": 0.66, "unenhanced_sommerfeld_coefficient_mJ_per_K2_per_mol_of_atoms": 1.55, "density_g_per_cm3": 13.65, "volume_Å3_per_atom": 14.51, "magnetic_order": "none", "list_of_orders": [{"order": "parallel spins", "energy_meV_per_magnetic_atom": -0.6}, {"order": "no moments", "energy_meV_per_magnetic_atom": 0}], "formation_energy_with_spin_orbit_eV_per_atom": -0.287, "band_gap_with_spin_orbit_eV": 0.0, "states_at_fermi_level_with_spin_orbit_per_eV_per_atom": 0.63, "dimensions_of_bonding": 3, "is_polar": true, "nearest_neighbours_Å": {"Ir–Ga": 2.65, "Mo–Ir": 2.7}, "neighbours": {"Mo": "4 Ir at 2.70 Å, 4 Ga at 2.74 Å and 4 Mo at 2.84 Å [cuboctahedron]", "Ir": "4 Ga at 2.65 Å, 4 Mo at 2.70 Å and 4 Ir at 2.84 Å [cuboctahedron]", "Ga": "4 Ir at 2.65 Å, 4 Mo at 2.74 Å and 4 Ga at 2.84 Å [cuboctahedron]"}, "lowest_mixture_of_other_formulas": [{"formula": "Ir3Ga5", "space_group": "P-4n2", "share_of_atoms": 0.444, "formation_energy_eV_per_atom": -0.517, "structure_is_from": "the Materials Project"}, {"formula": "MoIr", "space_group": "Pmma", "share_of_atoms": 0.333, "formation_energy_eV_per_atom": -0.34, "structure_is_from": "the Materials Project"}, {"formula": "Mo3Ga", "space_group": "Pm-3n", "share_of_atoms": 0.222, "formation_energy_eV_per_atom": -0.187, "structure_is_from": "the Materials Project"}], "energy_above_that_mixture_meV_per_atom": 85}, "notes_on_the_results": {"notes": ["This is the lowest state found from six collinear starts. The list's distances and energies, per Mo, are from rougher runs with fewer k-points, on the structure relaxed from parallel spins. With the two compared states relaxed and with the full k-points, the lowest of them loses its moments."]}, "run_times": {"relaxation_and_ground_state": ["The learned potential PET-MAD, first guess at the structure, which DFT may not use (3 atoms): 13 s on 4 vCPUs (AMD EPYC).", "Our DFT code, r²SCAN single point, 8 runs: from 4 s (3 atoms, 800 k-points, light settings) to 28 s (6 atoms, 400 k-points, spin-polarised, light settings) on 4 vCPUs (AMD EPYC), summing to 1.9 min.", "Our DFT code, r²SCAN relaxation (3 atoms, 972 k-points, 6 steps): 12 s on 4 vCPUs (AMD EPYC).", "Our DFT code, r²SCAN relaxation, 3 runs (3 atoms, 6,561 k-points, 6 steps): from 19 s to 46 s (spin-polarised) on 16 vCPUs, summing to 1.8 min.", "Our DFT code, r²SCAN single point with band energies (3 atoms, 1,125 k-points, bands at 387 k-points): 7 s on 4 vCPUs (AMD EPYC).", "Our DFT code, r²SCAN single point with density of states (3 atoms, 3,087 k-points): 19 s on 4 vCPUs (AMD EPYC).", "Our DFT code, r²SCAN+SOC single point with density of states (3 atoms, 3,087 k-points): 13 s on 16 vCPUs (AMD EPYC).", "Together these used 43 vCPU-minutes."]}}